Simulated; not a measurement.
{"material": "amorphous SiO₂/largely crystalline HfO₂ with an oxide layer of 50% Sm and 50% V", "family": "dipole layers between amorphous silica and largely crystalline hafnia", "design": {"dopant": "Sm", "codopant": "V", "share": 50}, "added_cations_1e14_per_cm2": {"Sm": 3.63, "V": 3.63}, "method": "Learned potentials made this structure. NEP89 quenched the two films, and PET-MAD relaxed them, and then, with every mass set to 25 u, melted the middle of the stack at 5000 K, held it at 3200 K for 4.5 ps, cooled it to 1400 K in 9 ps and then to 100 K, and relaxed it. r²SCAN in our DFT code at 500 eV (PAW, Γ point, dipole correction) then relaxed it for up to 12 steps, towards 0.12 eV/Å. Atoms tagged 0 stayed where the potentials put them, and those tagged 2 moved as one body. The undoped stacks' and crystalline oxides' values were calculated beforehand in our DFT code, with the same PAW files. A threshold shift is the vacuum step of a blank, which is the same stack with a layer of HfO₂, less this stack's. The learned potential is poor for open 4f shells, so it melted Y in place of Sm, and only the DFT relaxation tells the two apart. There Sm is trivalent, with its 4f electrons held in the core, so their levels are left out of the gap.", "check_against_measurements": "This method missed its check: for six elements, differences between mean shifts were 0.32 V off, where 0.25 was allowed and predicting no change gives 0.44. That supports a large change's direction, and not its size. The other quantities are unchecked. No measured shift was compared for Sm. No measured shift was compared for V.", "limits": "There is no silicon channel, gate metal or fixed charge, and the layer was put at the interface by hand. The potentials have no explicit long-range electrostatics. PET-MAD's energies favour large dipoles more than r²SCAN's do, so it probably exaggerates differences between layers. The slab's free faces can set its gap. The melt's height is fixed by an assumed volume for each oxide, which the added thickness mostly repeats.", "note": "This is one small glass. Its step scatters from glass to glass by 0.6 to 1.2 V, depending on the layer, so only the mean of many is a prediction. A state's shares are as our DFT code divides it among the atoms, and another division would give other shares.", "caution": "Some of these results are doubtful; see the notes after them.", "zero_of_the_shifts": "The blank only adds HfO₂ to HfO₂, which should shift nothing, yet its vacuum step lies 0.26 ± 0.05 V from that of the stack with no layer, for an unknown cause. So the zero of these shifts is unsure by about that much, and those from the blank were mostly more negative than the measured ones. This layer's mean shift is negative from the blank and positive from the stack with no layer, so the calculation doesn't show which way it moves a threshold.", "threshold_shift_of_all_cells_V": {"mean": -0.241, "standard_error": 0.066, "cells": 127, "mean_from_the_stack_with_no_layer": 0.026}, "r2SCAN": {"vacuum_step_hafnia_less_silica_eV": -0.547, "slab_gap_eV": 2.153, "highest_filled_state_shares": {"Si": 0.0, "O": 0.96, "Hf": 0.04, "V": 0.0, "Sm": 0.01}, "lowest_empty_state_shares": {"Si": 0.0, "O": 0.24, "Hf": 0.03, "V": 0.73, "Sm": 0.01}, "threshold_shift_V": 0.151, "largest_force_left_eV_per_angstrom": 0.084, "dopants": {"Sm": {"effective_coordination_number": 5.98, "oxygen_bond_angstrom": 2.369, "share_of_its_oxygens_on_Si": 0.22, "share_of_its_oxygens_on_Hf": 0.7}, "V": {"effective_coordination_number": 4.04, "oxygen_bond_angstrom": 1.748, "share_of_its_oxygens_on_Si": 0.28, "share_of_its_oxygens_on_Hf": 0.72}}, "Si_O_Si_bridges": 43, "oxygens_on_one_Si": 10, "O_O_bonds": 0}, "structure_from_the_learned_potentials": {"cell_angstrom": [10.5, 10.5, 31.0], "elements": "Si O O Si Si Si Si O O Si Si O Si O O O O O O Si O O Si O O O O Si O Si O Si O O O O O O Si O O O Si O Si O Si Si O Si O Si Si O O Si O O O O O O O Si O Si O O O O O O O O O O Hf O O O O O O Hf Hf O Hf Hf Hf Hf O Hf O O Hf Hf Hf O O O O O O Hf Hf O O O O O O O Hf O O Hf O O O O O Hf O Hf O O O O O O O Hf O Hf O Hf Hf O O O Hf O Hf Hf O O O O O O O V O O V O O Sm O O Sm Sm V Sm O O V O", "tags": "111001111100101010001101100110101000101010111000011100101001101101110101111211211211111112111211211121221121112122111221211122121221121121112211111111111111111111111111", "positions_angstrom": [[8.425, 10.113, 13.812], [4.064, 4.246, 10.972], [3.37, 7.984, 11.688], [3.596, 3.694, 6.833], [5.059, 10.08, 8.653], [7.509, 4.756, 12.264], [1.098, 6.761, 14.81], [9.46, 10.27, 12.561], [7.312, 0.754, 13.937], [1.844, 7.494, 11.825], [6.963, 6.134, 8.421], [6.933, 4.547, 8.711], [9.855, 9.462, 11.196], [4.485, 0.013, 5.443], [9.156, 4.319, 16.133], [4.47, 0.942, 7.957], [4.239, 10.378, 12.381], [0.477, 1.61, 8.1], [4.698, 9.013, 7.506], [1.615, 8.083, 7.292], [2.148, 6.271, 15.949], [10.178, 5.756, 9.57], [4.222, 6.594, 6.786], [0.344, 4.083, 11.71], [7.82, 3.759, 11.028], [10.227, 4.294, 7.442], [6.672, 10.283, 8.82], [4.534, 9.065, 11.488], [3.411, 4.51, 13.555], [5.058, 1.201, 6.44], [8.462, 4.318, 13.514], [3.952, 9.093, 6.042], [10.052, 10.477, 9.952], [4.401, 7.62, 5.506], [2.312, 8.982, 6.083], [0.42, 6.954, 7.22], [4.505, 5.585, 17.821], [8.428, 6.353, 7.718], [4.237, 3.064, 9.842], [5.656, 6.439, 7.529], [0.719, 8.581, 11.382], [4.059, 3.789, 8.381], [3.626, 1.361, 12.138], [3.443, 1.797, 10.539], [7.187, 3.249, 9.613], [4.502, 2.638, 5.989], [7.608, 0.792, 7.921], [0.862, 3.185, 7.917], [8.03, 2.126, 8.792], [7.287, 7.615, 11.131], [2.275, 1.638, 12.943], [0.792, 4.901, 10.424], [9.959, 5.845, 7.959], [2.048, 3.235, 6.817], [8.583, 8.521, 10.878], [10.395, 0.1, 8.354], [6.78, 7.053, 9.713], [1.39, 3.783, 9.344], [3.802, 5.15, 6.185], [4.373, 9.593, 9.978], [4.776, 2.387, 12.768], [8.996, 0.065, 7.492], [0.148, 5.463, 14.348], [4.543, 3.991, 12.505], [0.916, 9.347, 8.093], [9.078, 5.16, 14.736], [5.774, 2.546, 9.919], [6.003, 8.427, 11.726], [6.688, 1.162, 6.605], [1.753, 6.119, 10.984], [2.917, 7.122, 7.701], [7.781, 6.323, 11.989], [4.509, 0.818, 15.777], [1.263, 3.901, 21.092], [9.667, 2.584, 20.592], [6.824, 0.336, 25.557], [0.9, 6.939, 17.645], [7.326, 3.926, 18.615], [8.754, 6.113, 23.917], [9.634, 6.009, 18.278], [1.456, 1.102, 21.043], [10.018, 4.072, 23.176], [4.328, 8.167, 17.141], [6.268, 1.793, 15.359], [7.895, 5.438, 17.485], [10.058, 8.739, 17.904], [3.36, 1.232, 19.921], [6.989, 5.131, 20.756], [0.296, 2.474, 22.275], [5.351, 5.913, 24.426], [8.898, 5.115, 21.003], [5.691, 2.303, 22.646], [4.65, 2.648, 18.973], [3.664, 9.504, 24.385], [5.128, 9.078, 20.676], [10.372, 6.02, 22.538], [7.69, 7.691, 23.211], [0.602, 6.398, 20.648], [7.783, 8.597, 13.797], [2.054, 2.31, 18.709], [6.736, 4.914, 25.401], [5.485, 7.102, 14.469], [0.456, 7.614, 23.681], [5.584, 9.955, 24.366], [2.582, 6.714, 20.399], [6.802, 8.555, 21.483], [7.498, 2.779, 23.467], [6.416, 6.045, 22.527], [3.225, 3.537, 16.505], [3.428, 7.779, 21.916], [2.076, 2.576, 23.302], [8.263, 0.656, 19.304], [2.828, 0.648, 23.129], [6.149, 7.983, 24.537], [8.414, 1.951, 15.984], [10.242, 1.04, 19.49], [3.698, 10.29, 21.504], [6.469, 0.368, 22.75], [4.71, 4.2, 23.404], [3.363, 0.077, 18.193], [3.597, 6.644, 24.929], [3.006, 4.115, 22.286], [6.417, 9.203, 15.933], [5.175, 10.157, 17.434], [8.632, 9.37, 23.828], [9.976, 0.904, 23.272], [9.189, 7.722, 21.788], [8.988, 2.5, 25.506], [0.632, 2.552, 15.408], [1.924, 5.739, 22.894], [4.544, 1.39, 23.953], [10.412, 4.493, 19.713], [1.586, 5.2, 18.582], [8.266, 1.028, 24.387], [4.55, 7.366, 19.761], [10.248, 9.385, 22.624], [8.39, 4.155, 24.602], [6.531, 3.162, 20.947], [10.04, 9.859, 20.642], [5.421, 0.416, 19.756], [2.547, 7.771, 23.684], [1.542, 9.703, 23.433], [3.281, 3.998, 18.434], [6.709, 2.022, 19.18], [5.993, 3.707, 15.496], [6.24, 8.835, 18.724], [8.213, 6.388, 15.29], [6.447, 1.246, 17.324], [6.528, 6.79, 16.839], [3.603, 4.959, 20.484], [7.123, 6.453, 19.254], [9.828, 2.525, 16.543], [9.381, 10.075, 15.182], [2.083, 7.845, 18.846], [10.491, 9.665, 16.433], [5.964, 4.702, 12.753], [9.979, 3.091, 18.196], [8.382, 8.637, 19.724], [1.558, 9.831, 15.971], [0.026, 0.803, 17.367], [1.353, 3.473, 13.428], [2.475, 1.405, 16.558], [5.24, 7.191, 18.099], [4.395, 5.175, 15.509], [1.679, 7.305, 13.44], [0.159, 7.693, 15.748], [6.826, 7.797, 15.097], [3.949, 2.376, 21.548]]}, "structure_after_r2SCAN": {"cell_angstrom": [10.5, 10.5, 31.0], "elements": "Si O O Si Si Si Si O O Si Si O Si O O O O O O Si O O Si O O O O Si O Si O Si O O O O O O Si O O O Si O Si O Si Si O Si O Si Si O O Si O O O O O O O Si O Si O O O O O O O O O O Hf O O O O O O Hf Hf O Hf Hf Hf Hf O Hf O O Hf Hf Hf O O O O O O Hf Hf O O O O O O O Hf O O Hf O O O O O Hf O Hf O O O O O O O Hf O Hf O Hf Hf O O O Hf O Hf Hf O O O O O O O V O O V O O Sm O O Sm Sm V Sm O O V O", "tags": "111001111100101010001101100110101000101010111000011100101001101101110101111211211211111112111211211121221121112122111221211122121221121121112211111111111111111111111111", "positions_angstrom": [[8.436, 10.132, 13.783], [4.104, 4.266, 10.96], [3.363, 7.99, 11.671], [3.596, 3.694, 6.833], [5.059, 10.08, 8.653], [7.538, 4.77, 12.253], [1.073, 6.81, 14.81], [9.473, 10.274, 12.535], [7.32, 0.769, 13.902], [1.844, 7.491, 11.827], [6.963, 6.134, 8.421], [6.933, 4.547, 8.711], [9.859, 9.455, 11.178], [4.485, 0.013, 5.443], [9.148, 4.332, 16.128], [4.47, 0.942, 7.957], [4.278, 10.383, 12.377], [0.477, 1.61, 8.1], [4.698, 9.013, 7.506], [1.615, 8.083, 7.292], [2.104, 6.304, 15.954], [10.188, 5.778, 9.564], [4.222, 6.594, 6.786], [0.254, 4.066, 11.66], [7.818, 3.758, 11.024], [10.227, 4.294, 7.442], [6.672, 10.283, 8.82], [4.539, 9.064, 11.482], [3.46, 4.548, 13.538], [5.058, 1.201, 6.44], [8.476, 4.329, 13.511], [3.952, 9.093, 6.042], [10.067, 10.482, 9.95], [4.401, 7.62, 5.506], [2.312, 8.982, 6.083], [0.42, 6.954, 7.22], [4.444, 5.615, 17.913], [8.428, 6.353, 7.718], [4.246, 3.07, 9.843], [5.656, 6.439, 7.529], [0.707, 8.554, 11.364], [4.059, 3.789, 8.381], [3.665, 1.368, 12.155], [3.442, 1.819, 10.561], [7.186, 3.247, 9.611], [4.502, 2.638, 5.989], [7.608, 0.792, 7.921], [0.862, 3.185, 7.917], [8.03, 2.126, 8.792], [7.292, 7.62, 11.12], [2.344, 1.626, 13.014], [0.774, 4.899, 10.415], [9.959, 5.845, 7.959], [2.048, 3.235, 6.817], [8.578, 8.534, 10.848], [10.395, 0.1, 8.354], [6.775, 7.046, 9.712], [1.39, 3.783, 9.344], [3.802, 5.15, 6.185], [4.369, 9.598, 9.976], [4.819, 2.412, 12.748], [8.996, 0.065, 7.492], [0.119, 5.528, 14.339], [4.583, 4.018, 12.495], [0.916, 9.347, 8.093], [9.067, 5.177, 14.741], [5.777, 2.537, 9.909], [6.005, 8.422, 11.714], [6.688, 1.162, 6.605], [1.746, 6.083, 11.035], [2.917, 7.122, 7.701], [7.812, 6.335, 11.975], [4.59, 0.777, 15.748], [1.234, 3.939, 21.111], [9.676, 2.587, 20.578], [6.816, 0.343, 25.565], [0.873, 6.954, 17.646], [7.339, 3.897, 18.616], [8.746, 6.119, 23.925], [9.568, 6.068, 18.288], [1.469, 1.132, 21.051], [10.01, 4.079, 23.184], [4.33, 8.163, 17.135], [6.328, 1.801, 15.368], [7.845, 5.406, 17.469], [10.099, 8.777, 17.887], [3.38, 1.237, 19.924], [6.947, 5.108, 20.747], [0.287, 2.479, 22.284], [5.344, 5.919, 24.435], [8.854, 5.142, 20.985], [5.679, 2.328, 22.672], [4.648, 2.659, 18.98], [3.657, 9.511, 24.393], [5.122, 9.082, 20.682], [10.367, 6.024, 22.554], [7.683, 7.697, 23.219], [0.574, 6.421, 20.651], [7.807, 8.618, 13.762], [2.04, 2.308, 18.733], [6.728, 4.921, 25.409], [5.489, 7.234, 14.374], [0.448, 7.62, 23.689], [5.576, 9.962, 24.375], [2.567, 6.714, 20.403], [6.763, 8.523, 21.506], [7.49, 2.786, 23.475], [6.416, 6.022, 22.518], [3.243, 3.588, 16.516], [3.407, 7.783, 21.921], [2.068, 2.582, 23.31], [8.301, 0.661, 19.288], [2.82, 0.654, 23.137], [6.142, 7.99, 24.545], [8.416, 1.962, 15.957], [10.277, 1.04, 19.494], [3.697, 10.294, 21.505], [6.462, 0.375, 22.758], [4.702, 4.206, 23.412], [3.407, 0.082, 18.187], [3.59, 6.651, 24.937], [2.994, 4.117, 22.297], [6.527, 9.17, 15.988], [5.204, 10.15, 17.419], [8.625, 9.377, 23.836], [9.969, 0.911, 23.28], [9.188, 7.735, 21.816], [8.981, 2.506, 25.514], [0.609, 2.593, 15.411], [1.917, 5.745, 22.902], [4.537, 1.397, 23.961], [10.39, 4.516, 19.722], [1.552, 5.212, 18.59], [8.258, 1.035, 24.396], [4.506, 7.391, 19.766], [10.241, 9.395, 22.65], [8.382, 4.162, 24.61], [6.536, 3.141, 20.96], [10.075, 9.882, 20.665], [5.45, 0.414, 19.763], [2.54, 7.778, 23.693], [1.535, 9.709, 23.441], [3.256, 3.995, 18.453], [6.73, 2.0, 19.197], [6.071, 3.714, 15.534], [6.235, 8.806, 18.716], [8.21, 6.42, 15.267], [6.468, 1.246, 17.335], [6.394, 6.644, 16.737], [3.59, 4.962, 20.5], [7.021, 6.414, 19.205], [9.83, 2.513, 16.557], [9.383, 10.12, 15.152], [2.049, 7.85, 18.851], [10.495, 9.667, 16.386], [5.997, 4.732, 12.758], [9.988, 3.131, 18.178], [8.443, 8.555, 19.694], [1.549, 9.825, 15.898], [0.026, 0.82, 17.338], [1.36, 3.528, 13.416], [2.502, 1.415, 16.493], [5.238, 7.199, 18.124], [4.479, 5.295, 15.536], [1.688, 7.338, 13.448], [0.118, 7.74, 15.734], [6.854, 7.807, 15.054], [3.939, 2.379, 21.561]]}, "notes_on_the_results": {"known_limit": "Where our DFT code holds a lanthanide's 4f shell in the core, it uses pslibrary's PAW files with an added f projector. That projector was set by agreement with VASP, so a repeat in VASP isn't wholly independent. "}, "run_times": ["melt and quench of 2 cells with the learned potential PET-MAD, 64 runs (168 atoms): 2,203 to 5,305 s each on 4 vCPUs (AMD EPYC, Intel Xeon).", "r²SCAN relaxation in our DFT code, 128 runs (168 atoms): 153 to 782 s each on 16 vCPUs (AMD EPYC, Intel Xeon).", "HSE06 single point in our DFT code, 4 runs (168 atoms): 536 to 917 s each on 16 vCPUs (AMD EPYC)."]}